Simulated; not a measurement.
{"title": "Diffusion of Os through ZrC, by C vacancies", "series": ["Guests in ZrC, on the C site", "Os in conducting carbides, on a non-metal's site"], "method": "Plane-wave PAW DFT in our DFT code, in a neutral periodic cell of the ideal crystal, of fixed size, at 0 K, with no zero-point energy or spin–orbit coupling. The learned potential PET-OMat-S 1.0 proposed starting structures, and gives none of the values. r²SCAN relaxed them with quicker settings: a 2×2×2 k-mesh, a smearing of 0.2 eV, coarser grids, larger cores for a host's late metals, and plane waves that fade out around 390 eV. r²SCAN's energies are single points at those structures, on a 5×5×5 mesh (interpolated from a coarser one) with that cutoff at 570 eV and a search for lower electronic and magnetic states, and are extrapolated from a smearing of 0.1 eV to none. PBEsol, RPBE and optB86b-vdW gave single points on the coarse mesh, with spin only where r²SCAN has moments and with those structures stretched to each one's own lattice, and take r²SCAN's correction for the mesh.", "search": "The potential found 12 forms and tried 72 paths between them. r²SCAN then made 16 relaxations, screened the saddles that could matter by single points, and made 14 climbing-image elastic bands, from bent starts. No saddle's vibrations were calculated. The search allows one vacancy, within 6.0 Å of the guest, and at most one host atom on a wrong site, so it leaves out clusters of vacancies. This is diffusion through the perfect lattice, while in a real film grain boundaries are often much faster.", "definitions": "The migration barrier is the highest saddle of the lowest path found on which the guest can travel without end, over the defect's lowest form. The pair has to travel as a whole, so the vacancy must also get round the guest, or leave it and come back. A binding energy is positive where the two attract. The activation energies are the highest saddle over the lone guest on its site, with and without the cost of making the vacancy, and hold at low temperature while few guests are paired. But where a vacancy costs less than the binding energy, most guests on these sites are paired in equilibrium, so the one with equilibrium vacancies counts from the pair, and equals the migration barrier. Clusters aren't allowed for. A guest that prefers another sort of site has to pay that difference too. A removed host atom goes to a reservoir at either of two limits. Each is where the host meets that pure element (hexagonal close-packed Zr; diamond) or, if that comes first, where the other element's vacancies cost nothing. Each method has its own limits, which are named as in r²SCAN. These are outer bounds, which ignore antisites, the host's other compounds and any that the guest would form. A relaxation volume is by how much the defect would swell a free crystal, and directions are on the conventional cell's three axes.", "known_errors": "Against measurements, the main method's activation energies with equilibrium vacancies, taken at a pure element's chemical potential or midway between the two and not at these records' narrower limits, were 51% off on average (2.25 eV, and at worst 101% too high, for Mo in MoSi₂) for 10 cases in TiC, ZrC, NbC, NiAl, MoSi₂, TiSi₂, CoSi₂ and TiN, and 9 were too high. That misses our mark for the values. The other functionals erred alike. The cell's size and the search's limits explain a part. The rest, which wasn't tested, is probably that real samples are off stoichiometry, and diffuse by clusters of defects or along boundaries. So diffusion in a real film may be many decades faster. The barrier wasn't checked apart from the other terms. In tests, a final mesh 1.6 times as dense moved 9 barriers by 0.01 eV on average (0.4% of their size, and 0.03 eV at most), and 21 vacancies' formation energies by 0.03 eV on average (1.4% of their size, and 0.13 eV at most). Cells of twice the size moved 14 barriers by 0.09 eV on average (3.0% of their size, and 0.39 eV at most), and 12 vacancies' formation energies by 0.07 eV on average (2.3% of their size, and 0.29 eV at most). VASP in our DFT code's place moved 7 barriers by 0.01 eV on average (0.3% of their size, and 0.02 eV at most), and 4 vacancies' formation energies by 0.01 eV on average (0.3% of their size, and 0.02 eV at most). The search can miss a lower path or form. Of 53 routes that a test searched again, twice as hard and with other potentials, 4 ended with a saddle or a resting form over 0.1 eV lower, and 2 with one that much higher, by up to 23% of the barrier. Binding energies are less sure in proportion. The denser mesh moved 7 of them by 0.03 eV on average (9% of their size, and 0.06 eV at most), and the larger cells moved 10 by 0.04 eV (10%, and 0.14 eV at most).", "host": {"name": "ZrC", "structure": "rock salt", "space_group": "Fm-3m (225)", "r²SCAN lattice constants, Å": [4.712, 4.712, 4.712], "r²SCAN bulk modulus, GPa": 230, "supercell": "128 sites, at least 13.33 Å from their images", "formation energy, eV per atom": {"r²SCAN": -1.06, "PBEsol": -0.93, "RPBE": -0.92, "optB86b-vdW": -0.99}, "r²SCAN mean Bader charges, e": {"Zr": 2.0, "C": -2.0}, "r²SCAN chemical potentials, in eV from the pure elements'": {"Zr-rich (where C vacancies cost nothing)": {"Zr": -0.98, "C": -1.14}, "C-rich": {"Zr": -2.13, "C": 0.0}}}, "values": {"migration barrier, eV": {"r²SCAN": 2.29, "PBEsol": 1.96, "RPBE": 1.96, "optB86b-vdW": 2.25}, "vacancy's formation energy, eV": {"against pure C": {"r²SCAN": 1.14, "PBEsol": 0.97, "RPBE": 0.88, "optB86b-vdW": 1.19}, "Zr-rich (where C vacancies cost nothing)": {"r²SCAN": 0.0, "PBEsol": 0.0, "RPBE": 0.0, "optB86b-vdW": 0.0}, "C-rich": {"r²SCAN": 1.14, "PBEsol": 0.97, "RPBE": 0.88, "optB86b-vdW": 1.19}}, "activation energy with equilibrium vacancies, eV": {"Zr-rich (where C vacancies cost nothing)": {"r²SCAN": 2.29, "PBEsol": 1.96, "RPBE": 1.96, "optB86b-vdW": 2.25}, "C-rich": {"r²SCAN": 2.8, "PBEsol": 2.25, "RPBE": 2.2, "optB86b-vdW": 2.81}}, "binding energy of the lowest pair, eV": {"r²SCAN": 0.63, "PBEsol": 0.67, "RPBE": 0.63, "optB86b-vdW": 0.62}, "activation energy at a fixed concentration of vacancies, eV": {"r²SCAN": 1.66, "PBEsol": 1.28, "RPBE": 1.32, "optB86b-vdW": 1.62}, "r²SCAN binding energy of a pair 5.77 Å apart, partly with the quicker settings, eV": 0.12, "the path's highest hop that moves the guest": {"in which": "an atom of C moves 1.95 Å, the guest moves 1.22 Å and an atom of Zr moves 1.07 Å", "its top over the lowest pair, eV": {"r²SCAN": 2.29, "PBEsol": 1.96, "RPBE": 1.96, "optB86b-vdW": 2.24}}, "directions": "That barrier is for travel in all three dimensions.", "agreement": "r²SCAN, PBEsol, RPBE and optB86b-vdW put the migration barrier from 1.96 to 2.29 eV, a spread of 14% of r²SCAN's value."}, "rates": {"about": "Each is log₁₀ of a rate in s⁻¹, as ν exp(−E/kT) with that functional's energy. ν is 5 THz, the frequency in a sine-shaped well of the limiting hop's r²SCAN height, length and mass. That leaves out the entropy and the number of equivalent hops, which can add two or more decades, and an error of 0.1 eV is 0.75 decades at 400 °C.", "one pair's passages over the highest saddle": {"100 °C": {"r²SCAN": -18.2, "PBEsol": -13.7, "RPBE": -13.7, "optB86b-vdW": -17.6}, "400 °C": {"r²SCAN": -4.4, "PBEsol": -2.0, "RPBE": -1.9, "optB86b-vdW": -4.1}, "800 °C": {"r²SCAN": 2.0, "PBEsol": 3.5, "RPBE": 3.5, "optB86b-vdW": 2.2}}}, "the lowest form, in r²SCAN": {"form": "The guest is on a site of C, 0.62 Å from its centre. Empty site: C (2.9 Å from the guest).", "guest's nearest atoms' distances, Å": {"Zr": [2.4, 2.4, 2.41, 2.76, 2.77, 2.77], "C": [2.77, 2.77]}, "guest's Bader charge, e": -1.66, "guest's Bader volume, Å³": 23.4, "guest's moment, μB": 0.0, "relaxation volume, Å³": 17.2, "atoms around the guest (x y z from it, Å)": "Zr 0.50 2.28 -0.54; Zr 0.50 -0.54 2.28; Zr -2.32 -0.47 -0.47; Zr 2.72 -0.32 -0.32; C -1.92 -0.36 1.96; C -1.92 1.96 -0.36; Zr 0.37 -0.33 -2.73; Zr 0.37 -2.73 -0.33; C -2.03 -0.36 -2.74; C -2.03 -2.74 -0.36; Zr -2.05 1.95 1.95; C 0.39 2.07 -2.74; C 0.39 -2.74 2.07; C 2.77 2.06 -0.35; C 2.77 -0.35 2.06"}, "the highest saddle, in r²SCAN": {"on a hop in which": "an atom of C moves 1.95 Å, the guest moves 1.22 Å and an atom of Zr moves 1.07 Å", "guest's nearest atoms' distances, Å": {"C": [1.99, 2.05], "Zr": [2.29, 2.46]}, "guest's Bader charge, e": -0.73, "guest's Bader volume, Å³": 21.1, "guest's moment, μB": 0.0, "relaxation volume, Å³": 21.6, "atoms around the guest (x y z from it, Å)": "C -1.18 0.19 1.59; C 0.23 1.05 -1.74; Zr 0.55 1.61 1.53; Zr 0.27 -1.40 -2.00; Zr -2.28 -1.41 0.58; Zr 2.67 -1.18 0.66; Zr -2.10 1.10 -1.86; C -2.11 -1.26 -1.76; C 2.68 1.19 0.74; Zr 2.58 1.12 -1.67; Zr 0.26 -1.29 3.07; C 2.62 -1.25 -1.75"}, "path": {"about": "Energies here are r²SCAN's with the quicker settings, over form A, which is the lowest with the final ones. These hops can be repeated without end, and each round advances the guest by 1.67 Å along [1 -1 0] on average.", "forms": {"A": {"energy, eV": 0.0, "form": "The guest is on a site of C, 0.62 Å from its centre. Empty site: C (2.9 Å from the guest)."}, "B": {"energy, eV": 0.77, "form": "The guest lies off the sites, 1.22 Å from the nearest. Empty or shared sites: Zr (1.2 Å from the guest), C (1.6 Å from the guest), C (3.2 Å from the guest). An atom of Zr (2.2 Å from the guest) lies off the sites, 2.18 Å from an atom of C."}, "C": {"energy, eV": 0.36, "form": "The guest lies off the sites, 0.97 Å from the nearest. Empty or shared sites: Zr (1.0 Å from the guest), C (3.0 Å from the guest), C (3.0 Å from the guest). An atom of Zr (2.3 Å from the guest) lies off the sites, 2.22 Å from an atom of C."}, "D": {"energy, eV": 1.78, "form": "The guest lies off the sites, 1.33 Å from the nearest. Empty or shared sites: C (1.3 Å from the guest), Zr (1.4 Å from the guest), C (2.4 Å from the guest), C (3.2 Å from the guest). An atom of C (2.1 Å from the guest) lies off the sites, 1.5 Å from an atom of C. An atom of Zr (2.3 Å from the guest) lies off the sites, 2.22 Å from an atom of C."}}, "hops": [{"from": "A", "to": "B", "in which": "the guest moves 1.7 Å and an atom of Zr moves 1.2 Å", "top, eV": 0.83}, {"from": "B", "to": "C", "in which": "the guest moves 1.48 Å and an atom of Zr moves 1.37 Å", "top, eV": 1.35}, {"from": "C", "to": "C", "in which": "the guest moves 1.14 Å and an atom of Zr moves 0.97 Å", "top, eV": 0.76}, {"from": "C", "to": "B", "in which": "the guest moves 1.48 Å and an atom of Zr moves 1.37 Å", "top, eV": 1.35}, {"from": "B", "to": "A", "in which": "the guest moves 1.7 Å and an atom of Zr moves 1.2 Å", "top, eV": 0.83}, {"from": "A", "to": "D", "in which": "an atom of C moves 1.95 Å, the guest moves 1.22 Å and an atom of Zr moves 1.07 Å", "top, eV": 2.23}, {"from": "D", "to": "D", "in which": "the guest moves 1.17 Å", "top, eV": 2.12}, {"from": "D", "to": "A", "in which": "an atom of C moves 1.95 Å, the guest moves 1.22 Å and an atom of Zr moves 1.07 Å", "top, eV": 2.23}]}, "run_times": ["r²SCAN relaxation of the perfect supercell, in our DFT code (128 atoms): 56 s on 16 vCPUs (AMD EPYC).", "r²SCAN single points at the full cutoff, on the fine mesh with a search for lower electronic states, and on the coarse mesh, in our DFT code, 8 runs (127 to 128 atoms): 32 to 66 s each on one H100.", "single points in PBEsol, RPBE, optB86b-vdW, in our DFT code, 4 runs (127 to 128 atoms): 10 to 32 s each on one H100.", "relaxations of a reference crystal or molecule in each functional, in our DFT code, 8 runs (2 to 8 atoms): 8 to 30 s each on 8 vCPUs (AMD EPYC, AMD EPYC 9755, Intel Xeon, Intel Xeon 6975P-C).", "a search for forms and paths with the learned potential PET-OMat-S 1.0, which only proposes structures (127 atoms): 617 s on 8 vCPUs (Intel Xeon).", "a stretch of the search for the lowest path, which is many r²SCAN relaxations and elastic bands, in our DFT code (127 atoms): 296 s on one H100.", "a search for single sites' forms with the learned potential PET-OMat-S 1.0, which only proposes structures, 2 runs (127 to 128 atoms): 71 to 507 s each on 4 vCPUs (AMD EPYC, Intel Xeon).", "r²SCAN relaxations of one site, in our DFT code, 2 runs (127 to 128 atoms): 49 to 389 s each on 8 vCPUs (AMD EPYC, AMD EPYC 9755)."]}